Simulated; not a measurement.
{"molecule": "GaH3(thf)", "what": "The cross section and rate for the ionisation of trihydrido(tetrahydrofuran)gallium by electrons, with its polarisability, in the gas", "formula": "C4H11GaO", "ligands": {"thf": "tetrahydrofuran"}, "about": "Each species is calculated as one molecule in vacuum, in its lowest form found. Molecules are chosen to fill series, and some have never been made.", "series": ["The ions of MH3(thf), in the gas", "The ions of Ga(thf)X3, in the gas", "The ions of GaH3L (L neutral), in the gas"], "method": {"structure": "The lowest form found of the neutral, a singlet, from starts that the learned potential OrbMol-v2 proposed. It was relaxed in ωB97X-D3(BJ), in PySCF.", "cross_section": "The binary-encounter-Bethe (BEB) model of Kim and Rudd (Phys. Rev. A 50, 3954), a formula with no fitted constant, on the binding and kinetic energies of Hartree–Fock orbitals from PySCF 2.15.1. Those are in def2-TZVP. The level with the largest share (98%) of the orbital that ωB97X-D3(BJ)'s ion lacks is moved to ωB97M-V's vertical ionisation energy, as is any that lies above that, and the others keep Hartree–Fock's energies, which are often too deep. The rates depend strongly on those levels, so they're rougher than the peak. It's the total over all the ions that a collision gives, but leaves out excitation followed by autoionisation. Orbitals of like energies are listed together. Atoms beyond Ne have that basis uncontracted, and SBKJC core potentials, after Huo and Kim (Chem. Phys. Lett. 319, 576). Ionisation from those cores is left out.", "on_G₀W₀'s_levels": "The same sum, on ωB97X-D3(BJ)'s orbitals in that basis, with their binding energies from PySCF's G₀W₀ (density-fitted, by analytic continuation), and with no level moved. Each estimates a band of the photoelectron spectrum, without spin–orbit coupling, though beyond about 20 eV a real band often breaks up into satellites. Levels that DFT puts deeper than 40 eV only keep DFT's energies, and are marked so. A level's make-up is Löwdin's, in the free atoms' orbitals.", "dipole_and_polarisability": "ωB97M-V without its VV10 term, in PySCF, with all electrons in x2c-TZVPPall and diffuse functions. The polarisability is the electronic part alone, from the dipole in small static fields."}, "checks_against_measurements": ["On 13 measured peak cross sections of main-group molecules (etchants, CO2 and halides of Si, Ga, Ge and Sn), BEB on Hartree–Fock's levels is off by a mean of 1.54 Å² (20.6%), and it misses the limits that were set beforehand (20% in values, 50% in their differences, and 85% of those with the right sign). Its mean signed error is -9.8%, and its largest is 3.71 Å². Its differences between related molecules are 38% off, and 10 of the 11 that are clearly not zero have the right sign. On those 13, BEB on G₀W₀'s levels is off by 22.7%, and misses the limits too. On 7 more (alcohols, oxides of nitrogen and C2H2), which are too few to judge, the two are off by 12.5% and 20.6%, or 16.1% and 19.5% with a rough value for SiMe4.", "The rates, and the cross sections away from the peak, aren't checked.", "On 240 measured photoelectron bands up to 20 eV, of 50 small closed-shell molecules with no metal (matched in order), G₀W₀ is off by a mean of 0.24 eV (1.6%) and at most 1.0 eV, which passes the limit of 3% that was set beforehand. On 58 measured first bands of closed shells, many with heavy atoms, G₀W₀ is off by a mean of 0.15 eV (1.3%) and at most 0.5 eV, which passes the limit of 3% that was set beforehand. Radicals' aren't checked.", "On 16 measured polarisabilities (of hydrides, halides, three metallocenes and OsO4), ωB97M-V is off by a mean of 0.31 Å³ (3.6%), which passes the limit of 6% that was set beforehand, as do its trends. It had no case like this one, so this counts as unchecked."], "vertical_ionisation_energy_eV": {"ωB97M-V": 9.9, "PBE0-D3(BJ)": 9.64, "r²SCAN-D4": 9.49, "B2GP-PLYP-D3(BJ)": 9.81, "CCSD(T)": 9.94}, "Hartree–Fock_orbitals_[binding_eV,kinetic_eV,electrons]": [[10.5, 21.0, 4, "moved to the ionisation energy"], [12.8, 50.7, 2], [13.4, 30.5, 2], [13.8, 40.2, 2], [14.2, 35.0, 4], [15.8, 29.0, 2], [15.9, 36.6, 2], [16.8, 33.7, 2], [17.6, 37.7, 2], [19.4, 31.1, 2], [19.9, 36.8, 2], [22.7, 38.4, 2], [23.2, 41.4, 2], [27.9, 40.6, 2], [29.4, 49.5, 2], [30.6, 348.4, 10], [38.9, 66.8, 2], [121.8, 166.8, 6], [177.8, 88.6, 2], [306.9, 436.0, 8], [560.9, 794.4, 2]], "BEB_cross_section_Å²": {"10 eV": 0.0331, "12 eV": 0.729, "15 eV": 2.06, "20 eV": 5.11, "30 eV": 9.89, "50 eV": 14.1, "70 eV": 15.1, "100 eV": 14.8, "200 eV": 12.0, "500 eV": 7.32, "1000 eV": 4.54}, "its_peak": {"eV": 78, "Å²": 15.1}, "BEB_rate_coefficient_for_Maxwellian_electrons_m³_per_s": {"kT = 2 eV": {"value": 3.7e-16, "with_the_methods'_highest_and_lowest_ionisation_energies": [3.6e-16, 4.6e-16]}, "kT = 3 eV": {"value": 2.9e-15, "with_the_methods'_highest_and_lowest_ionisation_energies": [2.9e-15, 3.4e-15]}, "kT = 5 eV": {"value": 1.9e-14, "with_the_methods'_highest_and_lowest_ionisation_energies": [1.9e-14, 2.1e-14]}, "kT = 10 eV": {"value": 1e-13, "with_the_methods'_highest_and_lowest_ionisation_energies": [1e-13, 1.1e-13]}}, "on_G₀W₀'s_levels": {"G₀W₀_levels_[binding_eV,kinetic_eV,electrons,make-up]": [[10.1, 23.5, 4, "62% H 1s, 33% Ga 4p"], [11.4, 55.1, 2, "58% O 2p, 22% H 1s"], [12.8, 31.1, 2, "50% C 2p, 48% H 1s"], [12.8, 47.5, 2, "31% C 2p, 30% O 2p"], [13.3, 36.2, 4, "74% C 2p"], [14.7, 28.0, 2, "31% H 1s, 29% Ga 4s"], [15.0, 36.5, 2, "52% C 2p, 30% H 1s"], [15.5, 33.0, 2, "50% C 2p, 26% H 1s"], [16.5, 39.1, 2, "48% C 2p, 23% H 1s"], [17.8, 29.2, 2, "58% C 2p, 20% H 1s"], [18.0, 35.9, 2, "36% C 2p, 30% O 2p"], [20.5, 40.3, 2, "30% C 2p, 29% C 2s"], [20.8, 43.0, 2, "31% C 2s, 27% C 2p"], [24.7, 60.2, 2, "49% C 2s"], [24.9, 346.2, 10, "97% Ga 3d"], [25.7, 46.9, 2, "53% C 2s"], [33.1, 66.3, 2, "57% O 2s"], [104.0, 165.7, 6, "100% Ga 3p", "DFT's"], [154.9, 87.9, 2, "99% Ga 3s", "DFT's"], [280.9, 435.5, 8, "99% C 1s", "DFT's"], [524.5, 793.8, 2, "100% O 1s", "DFT's"]], "BEB_cross_section_Å²": {"12 eV": 0.613, "15 eV": 2.21, "20 eV": 5.72, "30 eV": 11.0, "50 eV": 15.5, "70 eV": 16.5, "100 eV": 16.2, "200 eV": 13.2, "500 eV": 8.02, "1000 eV": 4.98}, "its_peak": {"eV": 76, "Å²": 16.6}, "BEB_rate_coefficient_for_Maxwellian_electrons_m³_per_s": {"kT = 2 eV": 3.6e-16, "kT = 3 eV": 3e-15, "kT = 5 eV": 2.1e-14, "kT = 10 eV": 1.1e-13}, "agreement": "Its first level, at 10.08 eV, is 2% above ωB97M-V's vertical ionisation energy without its spin–orbit shift. Its peak is 10% above that on Hartree–Fock's levels, and its rate at kT = 3 eV is 5% above theirs."}, "in_ωB97M-V": {"dipole_moment_D": 4.92, "mean_polarisability_Å³": 12.7}, "atoms_in_ωB97X-D3(BJ)_Å": "Ga 0.000 0.000 0.000; H -0.297 -1.494 -0.406; H -0.422 1.139 -1.019; H 1.164 0.318 1.015; C -3.913 0.582 1.800; C -3.059 1.547 2.658; C -1.703 1.565 1.955; O -1.625 0.275 1.319; C -2.930 0.025 0.762; H -4.752 1.093 1.307; H -4.333 -0.224 2.418; H -2.951 1.162 3.682; H -3.491 2.556 2.723; H -1.646 2.346 1.175; H -0.834 1.655 2.620; H -3.003 0.553 -0.204; H -3.005 -1.056 0.587", "run_times": ["ωB97X-D3(BJ) relaxations of a neutral species, with its vibrations, and its single points in four functionals and with spin–orbit coupling, and its ions at that structure, its Hartree–Fock orbitals and its dipole in small fields, in PySCF (17 atoms): 405 s on 8 vCPUs (AMD EPYC).", "ωB97X-D3(BJ) single points of a neutral and its cation, with the neutral's Hartree–Fock orbitals and G0W0 levels, in PySCF (17 atoms): 155 s on 4 vCPUs (AMD EPYC)."]}